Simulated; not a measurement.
{"formula": "Ba4Ta2WO12", "space_group": "R3m", "property": "Seebeck coefficient against doping and temperature", "of": {"carriers": "electrons"}, "method": {"name": "Boltzmann equation at a constant relaxation time, on HSE06's bands with spin–orbit coupling, as our own script fitted them to its levels and r²SCAN's", "program": "The DFT code and BoltzTraP2 26.3.1", "known_error": "In our only tests with gaps over 1 eV in r²SCAN, on three oxides and TiCoSb, whose gaps reach 2.2 eV, it fell short of all 14 measured coefficients, typically by a third. Our checks add no k-points between the lines that a note describes, so a value can occasionally be off by several times what they show, above all where many bands cross near an edge, as in a supercell."}, "notes": ["Each mass is that of one parabolic band with as many electrons and the same conductivity or Seebeck coefficient.", "While one sign of carrier conducts, the coefficient depends on how the relaxation time changes with energy, and not on its length. The second set of values has scattering in proportion to the density of states, which in doped crystals missed measurements by more, nearly always falling short, and sometimes had the wrong sign.", "Doping only moves the Fermi level in the static crystal's bands, which is crude at 10²¹ per cm³. Phonon drag and polarons are left out, and whether the crystal can be so doped or so heated isn't calculated.", "The remaining notes are on the crystal's structure and ground state.", "In a wide-gap oxide of Ti, V, Nb, Ta, Mo or W, the gap in r²SCAN is typically 0 to 15% below the measured edge of absorption, by our tests.", "With spin–orbit coupling a gap in r²SCAN is usually too narrow, so it needn't be nearer the real one than the gap without."], "caution": "Some of these results are doubtful; see the notes after them.", "structure": {"cell": {"a": 5.779, "c": 28.181}, "sites": [["Ba", "3a", 0, 0, 0], ["Ba", "3a", 0, 0, 0.1505], ["Ba", "3a", 0, 0, 0.4218], ["Ba", "3a", 0, 0, 0.5782], ["Ta", "3a", 0, 0, 0.2883], ["Ta", "3a", 0, 0, 0.7105], ["W", "3a", 0, 0, 0.8671], ["O", "9b", 0.1634, 0.8366, 0.7418], ["O", "9b", 0.1639, 0.8361, 0.3269], ["O", "9b", 0.1654, 0.8346, 0.9137], ["O", "9b", 0.1754, 0.8246, 0.5026]], "relaxed_in": "r²SCAN", "starting_structure": "a guess, made by putting other elements into another crystal's structure, and relaxing or resizing it with learned potentials"}, "values": {"net_doping_per_cm3": [1e+18, 1e+19, 1e+20, 1e+21], "seebeck_coefficient_microvolt_per_K": {"300 K": [-556, -359, -167, -50], "600 K": [-642, -444, -250, -111], "900 K": [-710, -512, -318, -155]}, "seebeck_coefficient_with_scattering_by_density_of_states_microvolt_per_K": {"300 K": [-516, -320, -136, 7], "600 K": [-591, -393, -197, -32], "900 K": [-643, -445, -248, -80]}, "seebeck_coefficient_by_axis_microvolt_per_K": {"a": {"300 K": [-559, -361, -168, -50], "600 K": [-643, -445, -251, -112], "900 K": [-711, -513, -319, -155]}, "c": {"300 K": [-483, -285, -93, null], "600 K": [-566, -368, -176, null], "900 K": [-633, -435, -242, null]}}, "conductivity_over_relaxation_time_1e18_per_ohm_m_s": {"300 K": [0.019, 0.19, 1.8, 10], "600 K": [0.015, 0.14, 1.4, 9.9], "900 K": [0.012, 0.12, 1.1, 9.2]}, "conductivity_over_relaxation_time_by_axis_1e18_per_ohm_m_s": {"a": {"300 K": [0.027, 0.27, 2.6, 15], "600 K": [0.021, 0.21, 2.0, 15], "900 K": [0.017, 0.17, 1.7, 14]}, "c": {"300 K": [0.0017, 0.016, 0.11, null], "600 K": [0.00073, 0.0072, 0.059, null], "900 K": [0.00041, 0.0041, 0.037, null]}}, "fermi_level_above_the_conduction_band_bottom_eV": {"300 K": [-0.11, -0.04, 0.03, 0.18], "600 K": [-0.27, -0.15, -0.02, 0.16], "900 K": [-0.46, -0.28, -0.1, 0.12]}, "conductivity_mass_in_electron_masses": {"300 K": [1.5, 1.5, 1.6, 2.8], "600 K": [1.9, 1.9, 2.0, 2.8], "900 K": [2.4, 2.4, 2.5, 3.1]}, "seebeck_mass_in_electron_masses": {"300 K": [1.6, 1.6, 1.5, 1.7], "600 K": [1.6, 1.6, 1.6, 2.1], "900 K": [1.8, 1.8, 1.8, 2.1]}, "highest_power_factor_over_relaxation_time_1e10_W_per_m_K2_s": {"300 K": 4.9, "600 K": 12, "900 K": 22}, "doping_at_that_power_factor_per_cm3": {"300 K": 1e+20, "600 K": 1e+21, "900 K": 1e+21}, "seebeck_coefficient_at_that_power_factor_microvolt_per_K": {"300 K": -170, "600 K": -111, "900 K": -155}, "gap_of_these_bands_eV": 4.25}, "ground_state": {"method": "r²SCAN", "program": "dft", "energy_above_hull_meV_per_atom": 0, "magnetic_order": "none"}, "notes_on_the_results": {"notes": ["The bands are r²SCAN's, corrected by a fit to HSE06's own levels at 34 k-points. Near the edges the fit misses a point that is left out of it by about 5 meV, on average.", "The bands have a gap of 4.25 eV, against a gap of 3.27 eV in r²SCAN with spin–orbit coupling.", "Within 0.3 eV of their bottom, the conduction bands have minima at Γ (one valley) and at the zone-boundary point k = (0, 0, 1.5) (one valley, 0.23 eV higher). Here k is in the reciprocal axes of the conventional cell. Valleys with a barrier of under 15 meV between them count as one. Where two bands cross, the interpolation can make the crossing look like a valley.", "The sums count the calculated bands' states within 1.2 eV of the band edges, with BoltzTraP2's limit on the Fermi function's argument (fd._FD_XMAX) set to 60. For the second set, our script finds the mean squared velocity at each energy in bins of 0.005 meV, on up to eight randomly shifted k-meshes.", "BoltzTraP2 interpolated the bands from 164 k-points that symmetry leaves distinct, and misses further points near the edges by about 2 meV. The crystal's lattice planes lie up to 9.4 Å apart, so each k-point near a band edge was put on a line of 16 across the zone, at right angles to those planes. As a check, the sums were repeated with lines of half as many, and with a Fourier series that is smoother from one line to the next, each time with other random shifts. That changes the given tables of Seebeck coefficients and conductivities by 1% or less, with a coefficient's size taken as at least 86 μV/K and at most 500. The values along an axis are null wherever it conducts under 2% as well as the best, since the fit's errors of a few meV can exceed the bands' own dispersion along it.", "The values without an axis are for grains of all orientations side by side. It can conduct under 5% as well along c as it does at best, so the coefficient there is of little use.", "The highest power factor is sought among the dopings of 10¹⁷ to 10²¹ per cm³ that give the coefficient the carriers' own sign, and leave the Fermi level within 0.5 eV of the gap. At 600 and 900 K it is still rising at one of those limits."]}, "run_times": {"this_property": ["r²SCAN+SOC single point with band energies, 3 runs (19 atoms, 32 k-points): from 15 s (bands at 4 k-points) to 91 s (bands at 58 k-points) on 16 vCPUs (Intel Xeon), summing to 2.5 min.", "Gaussian-process model of a hybrid's correction to the bands, 3 runs: 1 to 2 s each on 4 vCPUs (AMD EPYC), summing to 5 s.", "HSE06+SOC single point with band energies, 2 runs (19 atoms, 16 k-points, light settings): 12 min (bands at 12 k-points) and 14 min (bands at 18 k-points) on 16 vCPUs (Intel Xeon).", "r²SCAN+SOC single point with band energies, 2 runs (19 atoms, 32 k-points): 2.6 min (bands at 63 k-points) and 3.4 min (bands at 62 k-points) on 16 vCPUs (Intel Xeon).", "BoltzTraP2, band interpolation and Boltzmann transport, 3 runs (19 atoms, 30 bands): from 35 s (164 irreducible k-points) to 37 s (84 irreducible k-points) on 4 vCPUs (AMD EPYC), summing to 1.8 min.", "BoltzTraP2, band interpolation and search for valleys (19 atoms, 30 bands, 45 irreducible k-points): 3 s on 4 vCPUs (AMD EPYC).", "Together these used 9.2 vCPU-hours."]}}